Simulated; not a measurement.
{"formula": "YPSe2S2", "space_group": "P-1", "property": "effective masses", "method": {"name": "r²SCAN+rVV10 without spin–orbit coupling or phonons, as the bare bands' conductivity masses, averaged over each edge's carriers at 300 K", "program": "The DFT code and BoltzTraP2 26.3.1", "known_error": "In our tests against HSE06 with spin–orbit coupling, r²SCAN's mean masses were 8% off for the electrons of 12 semiconductors and 13% off for the holes of nine, which were mostly too light."}, "notes": ["A carrier's mass is the harmonic mean over directions.", "The distance to the next band is the least at one k-point, among the states within 0.1 eV of the edge.", "Coordinates of k are in the reciprocal axes of the conventional cell.", "The remaining notes are on the crystal's structure and ground state.", "The gap in r²SCAN+rVV10 is typically 20 to 30% too narrow, by our tests."], "structure": {"cell": {"a": 6.524, "b": 6.733, "c": 6.853, "alpha": 86.01, "beta": 87.14, "gamma": 84.84}, "sites": [["Y", "2i", 0.2068, 0.2064, 0.0664], ["P", "2i", 0.3038, 0.7627, 0.795], ["Se", "2i", 0.1081, 0.5202, 0.7451], ["Se", "2i", 0.3777, 0.764, 0.1093], ["S", "2i", 0.1016, 0.0125, 0.7414], ["S", "2i", 0.4393, 0.2474, 0.3778]], "relaxed_in": "r²SCAN+rVV10", "starting_structure": "a calculated one from the Open Quantum Materials Database"}, "values": {"electron_mass_mₑ": 1.0, "electron_masses_by_direction_mₑ": {"at 15° from [110]": 0.68, "at 18° from [1−1−1]": 0.89, "at 23° from c": 2.4}, "electron_mass_within_layers_mₑ": 0.81, "electron_density_of_states_mass_mₑ": 1.6, "effective_density_of_conduction_states_at_300_K_per_cm3": 5.2e+19, "conduction_bottom_at": "near k = (0.1, 0, 0.33)", "distance_to_the_next_conduction_band_eV": 0.33, "hole_mass_mₑ": 1.6, "hole_masses_by_direction_mₑ": {"at 20° from [011]": 1.0, "at 14° from [11−1]": 1.5, "at 20° from [101]": 3.5}, "hole_mass_within_layers_mₑ": 1.6, "hole_density_of_states_mass_mₑ": 2.7, "effective_density_of_valence_states_at_300_K_per_cm3": 1.1e+20, "valence_top_at": "near k = (0.44, 0.01, −0.08)", "distance_to_the_next_valence_band_eV": 0.13}, "ground_state": {"method": "r²SCAN+rVV10", "program": "dft", "energy_above_hull_meV_per_atom": 4, "magnetic_order": "none"}, "run_times": {"this_property": ["r²SCAN+rVV10 single point with band energies, 5 runs (12 atoms, 36 k-points): from 11 s (bands at 92 k-points) to 17 s (bands at 320 k-points) on 16 vCPUs (AMD EPYC), summing to 75 s.", "r²SCAN+rVV10 single point with band energies (12 atoms, 36 k-points, bands at 2 k-points): 9 s on 4 vCPUs (AMD EPYC).", "BoltzTraP2, band interpolation and Boltzmann transport (12 atoms, 5 bands, 598 irreducible k-points): 12 s on 4 vCPUs (AMD EPYC).", "Together these used 21 vCPU-minutes."]}}